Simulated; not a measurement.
{"material": "A free film of tetragonal (P4₂/nmc) ZrO2 with (110) faces, 6 layers of cations thick, in a 2×1 cell, at its crystal's own lattice, bare", "series": ["A free film of tetragonal (P4₂/nmc) ZrO2 with (110) faces, 6 layers of cations thick, at its crystal's own lattice, bare. What changes is the cell, in which a larger one allows more reconstructions.", "A free film of a compound in the phase tetragonal (P4₂/nmc) with (110) faces, 6 layers of cations thick, in a 2×1 cell, at its crystal's own lattice, bare. What changes is the compound."], "method": "Plane-wave PAW DFT in VASP 6.6.1, with static nuclei and a 600 eV cutoff, on a neutral periodic film of Zr24O48 with 14 Å of vacuum and a dipole correction. It was cut from the crystal's r²SCAN+rVV10 structure (indexed on a cell of 3.595, 3.595 and 5.204 Å at 90.0°, 90.0° and 90.0°), with a face of 10.167 × 5.204 Å at 90.0°. Energies are on a 1×2 k-mesh that is shifted off Γ. Levels are on a 1×2 one with Γ, which can miss a band's edge, and so are HSE06's energies, as differences from r²SCAN+rVV10's. One-shot HSE06 is HSE06's energy and levels on r²SCAN+rVV10's orbitals, without self-consistency. There is no vibrational energy, substrate or electrode. The learned potential PET-MAD, with an electrostatic term of ours, relaxed 511 arrangements of a face on 2 cuts of the crystal, with the inside held, and then 52 whole films. It also relaxed 2 starts made from the forms that like films take at another thickness or strain, in a smaller cell or in a like compound. With steps from PET-MAD, r²SCAN+rVV10 relaxed 6 structures, and this is the lowest that keeps the phase. The others ended +0.02, +0.09, -0.48, -2.50 and -3.17 eV from it. No larger cell was searched, and no other phase unless this film or a like one fell into it. It was held to the symmetry that it was cut with. The other functionals' values are single points on that structure and on its crystal's. By our own marks, a film keeps its phase if at most a twentieth of its middle layers' bonds break, as few are new, and as vectors they lie within 0.3 Å of the crystal's on average, and keep 40% of the differences between their lengths. A bond that moves by over 1.2 Å counts as broken.", "known_errors": ["r²SCAN+rVV10's bare surface energies, as means over Wulff shapes, against 17 measured on oxides, nearly all by calorimetry on powders: 28% off on average (our mark is 25%), and 7 are too large in size; the changes between them are 79% off (mark 50%), and 37 of 49 go the right way. This missed our marks. The measurements disagree too: monoclinic ZrO2 has 3.45 J/m² by its heat of solution (Radha et al., 2009), and 1.93 by that of adsorbing water (Drazin and Castro, 2015).", "r²SCAN+rVV10's shifts of the outer atoms, against 18 from diffraction on TiO2, Al2O3, MgO and ZnO: 64% off on average (our mark is 40%), and 12 are too large in size; 16 of 18 have the right sign. This missed our marks.", "The crystals' ionisation energies in HSE06, one-shot or self-consistent, against 9 from photoemission on oxides and GaN: 7% off on average (our mark is 10%), and 3 are too large in size; the changes between them are 71% off (mark 50%), and 24 of 27 go the right way. This missed our marks.", "A search with twice the effort, from another seed, found a lower form, by over 0.02 J/m², in 0 of 40 bare films that keep their phase. The largest gain was 0.00 J/m², or 0% of their mean surface energy.", "The records give the forms so found, but a film with no such start may have missed as much.", "In PBEsol, Quantum ESPRESSO's energies for each area differ from VASP's by 1.1% on average, in 82 of our bare films.", "On average over the 319 of our bare ZrO2 films that had both, one-shot HSE06 differs from self-consistent HSE06 by 0.2% in the energy for each area, +0.05 eV (+0.6%) in the ionisation energy and +0.12 eV (+2.4%) in the gap."], "thickness_at_the_crystal's_density_nm": 1.53, "r²SCAN+rVV10_phase": "Of the 96 bonds that its middle has as cut, it has broken 0, and it has made 0 new. As vectors they lie 0.16 Å from the crystal's, and have 111% of the differences between their lengths. The coordination there is 6.5. So it keeps its phase, but only while its symmetry is held. Without its symmetry, the lowest film that was found lies 3.17 eV a cell (132 meV per cation) lower in r²SCAN+rVV10, at the same lattice. Of the 96 bonds that that one's middle has as cut, it has broken 12, and it has made 0 new. As vectors they lie 0.66 Å from the crystal's, and have 37% of the differences between their lengths. The coordination there is 6.6. So it has left its phase, as it was cut. Of the compound's crystals that we calculated, each turned and strained to fit, the nearest to its middle is monoclinic (P2₁/c), with the atoms a root-mean-square 0.21 Å off, and the next is non-polar orthorhombic (Pbcn), at 0.29 Å. That is no close fit.", "energies": {"about": "The film's energy over that of its crystal, for the area of its two faces, so it's their mean.", "surface_energy_J_per_m2": {"r²SCAN+rVV10": 2.026, "r²SCAN": 1.767, "PBEsol": 1.651, "LDA": 1.929, "one-shot HSE06": 1.621, "HSE06": 1.621, "spread_as_percent_of_the_main_value": 20}, "the_compound's_usual_phase": "monoclinic (P2₁/c)", "the_film's_energy_over_that_phase's_crystal_meV_per_cation": {"r²SCAN+rVV10": 618.5, "r²SCAN": 566.0, "PBEsol": 533.1, "LDA": 585.6, "one-shot HSE06": 542.7, "HSE06": 541.4}, "its_own_crystal's_part_of_that_meV_per_cation": {"r²SCAN+rVV10": 60.9, "r²SCAN": 79.8, "PBEsol": 78.7, "LDA": 54.7, "one-shot HSE06": 96.6, "HSE06": 95.3}}, "r²SCAN+rVV10_stress": {"about": "The film's stress beyond its crystal's, as the mean of its two faces. It's positive where a face would shrink, and x is along the cell's first axis.", "surface_stress_N_per_m": {"xx": -1.25, "yy": 1.27, "xy": -0.79}}, "levels_eV": {"the_top's_vacuum_over_the_bottom's": {"r²SCAN+rVV10": 0.0, "r²SCAN": 0.0, "PBEsol": 0.0, "LDA": 0.0, "HSE06": 0.0}, "about_the_edges": "Against the vacuum beside each face. The film's own edges are its last filled and first empty levels, wherever in the film they lie. The crystal's edges are those of the bulk, placed by the mean potential at the middle layers' cations, so they leave out surface states and confinement.", "the_film's_own_edges": {"r²SCAN+rVV10": {"top": {"ionisation_energy": 7.97, "electron_affinity": 4.03}, "bottom": {"ionisation_energy": 7.97, "electron_affinity": 4.03}, "gap": 3.94}, "one-shot HSE06": {"top": {"ionisation_energy": 8.74, "electron_affinity": 3.56}, "bottom": {"ionisation_energy": 8.74, "electron_affinity": 3.56}, "gap": 5.17}, "HSE06": {"top": {"ionisation_energy": 8.73, "electron_affinity": 3.69}, "bottom": {"ionisation_energy": 8.73, "electron_affinity": 3.69}, "gap": 5.04}}, "the_crystal's_edges": {"r²SCAN+rVV10": {"top": {"ionisation_energy": 8.49, "electron_affinity": 3.91}, "bottom": {"ionisation_energy": 8.49, "electron_affinity": 3.91}, "gap": 4.58}, "one-shot HSE06": {"top": {"ionisation_energy": 9.21, "electron_affinity": 3.42}, "bottom": {"ionisation_energy": 9.21, "electron_affinity": 3.42}, "gap": 5.79}, "HSE06": {"top": {"ionisation_energy": 9.24, "electron_affinity": 3.55}, "bottom": {"ionisation_energy": 9.24, "electron_affinity": 3.55}, "gap": 5.7}}}, "r²SCAN+rVV10_structure": {"about": "Coordinations are Hoppe's effective ones, with their weighted bond lengths. An anion's charge is Bader's, with its hydrogens'. A face's anions are those down to 1.2 Å under its outer layer of cations.", "space_group_within_0.05_A": "P2/c", "its_cut_leaves_two_like_faces": true, "the_crystal": {"coordination": 6.7, "bond_A": 2.156, "bader_charge_e": 2.68, "anions": ["16 O on 4 cations at 2.23 Å, -1.34 e"]}, "layers_of_cations_from_the_top": {"coordination": [5.3, 6.3, 6.5, 6.5, 6.3, 5.3], "bond_A": [2.083, 2.137, 2.152, 2.152, 2.137, 2.083], "bader_charge_e": [2.6, 2.67, 2.68, 2.68, 2.67, 2.6]}, "spacings_between_them_A": [2.463, 2.598, 2.538, 2.598, 2.463], "their_changes_from_the_crystal's_percent": [-3.1, 2.2, -0.1, 2.2, -3.1], "each_face's_anions_and_any_foreign_ones_inside": {"top": ["4 O on 2 cations at 1.98 Å, -1.23 e", "2 O on 3 cations at 2.18 Å, -1.37 e", "2 O on 4 cations at 2.26 Å, -1.38 e"], "bottom": ["4 O on 2 cations at 1.98 Å, -1.23 e", "2 O on 3 cations at 2.18 Å, -1.37 e", "2 O on 4 cations at 2.26 Å, -1.38 e"]}, "cell_A": [[10.167, 0.0, 0.0], [0.0, 5.204, 0.0], [0.0, 0.0, 28.8]], "fractional_positions": {"O": "0.8609 0.7297 0.7576; 0.6391 0.2703 0.7576; 0.3600 0.2607 0.7569; 0.1400 0.7393 0.7569; 0.6357 0.8048 0.6890; 0.8643 0.1952 0.6890; 0.1190 0.2489 0.6860; 0.3810 0.7511 0.6860; 0.6178 0.3022 0.6694; 0.8822 0.6978 0.6694; 0.1285 0.7471 0.6692; 0.3715 0.2529 0.6692; 0.8736 0.2937 0.5942; 0.6264 0.7063 0.5942; 0.3737 0.8191 0.5913; 0.1263 0.1809 0.5913; 0.8646 0.8053 0.5852; 0.6354 0.1947 0.5852; 0.3849 0.3279 0.5830; 0.1151 0.6721 0.5830; 0.6258 0.7944 0.5025; 0.8742 0.2056 0.5025; 0.6245 0.3025 0.5011; 0.8755 0.6975 0.5011; 0.1245 0.8025 0.4989; 0.3755 0.1975 0.4989; 0.1258 0.2944 0.4975; 0.3742 0.7056 0.4975; 0.8849 0.8279 0.4170; 0.6151 0.1721 0.4170; 0.3646 0.3053 0.4148; 0.1354 0.6947 0.4148; 0.8737 0.3191 0.4087; 0.6263 0.6809 0.4087; 0.3736 0.7937 0.4058; 0.1264 0.2063 0.4058; 0.6285 0.2471 0.3308; 0.8715 0.7529 0.3308; 0.1178 0.8022 0.3306; 0.3822 0.1978 0.3306; 0.6190 0.7489 0.3140; 0.8810 0.2511 0.3140; 0.1357 0.3048 0.3110; 0.3643 0.6952 0.3110; 0.6400 0.2393 0.2431; 0.8600 0.7607 0.2431; 0.1391 0.7703 0.2424; 0.3609 0.2297 0.2424", "Zr": "0.2500 0.5000 0.7214; 0.9940 0.9032 0.7193; 0.5060 0.0968 0.7193; 0.7500 0.5000 0.7191; 0.2500 0.0000 0.6363; 0.7500 0.0000 0.6351; 0.0144 0.4678 0.6329; 0.4856 0.5322 0.6329; 0.7500 0.5000 0.5484; 0.9985 0.9841 0.5443; 0.5015 0.0159 0.5443; 0.2500 0.5000 0.5393; 0.7500 0.0000 0.4607; 0.0015 0.5159 0.4557; 0.4985 0.4841 0.4557; 0.2500 0.0000 0.4516; 0.9856 0.0322 0.3671; 0.5144 0.9678 0.3671; 0.2500 0.5000 0.3649; 0.7500 0.5000 0.3637; 0.2500 0.0000 0.2809; 0.0060 0.5968 0.2807; 0.4940 0.4032 0.2807; 0.7500 0.0000 0.2786"}}, "run_times": ["a crystal's r²SCAN+rVV10 relaxation in VASP, with steps from PET-MAD, 10 runs (12 to 24 atoms): 274 to 1,537 s each on 16 vCPUs (AMD EPYC, Intel Xeon).", "a search of the faces with the learned potential PET-MAD, 5 runs (36 to 72 atoms): 191 to 748 s each on 16 vCPUs (AMD EPYC, Intel Xeon).", "a film's r²SCAN+rVV10 relaxation in VASP, with steps from PET-MAD, 11 runs (36 to 72 atoms): 524 to 2,187 s each on 16 vCPUs (AMD EPYC, Intel Xeon).", "relaxations with the learned potential PET-MAD, 6 runs (36 to 72 atoms): 49 to 82 s each on 8 vCPUs (AMD EPYC, Intel Xeon).", "a film's single points in VASP, in r²SCAN+rVV10, r²SCAN, PBEsol and the LDA, with Bader's charges by critic2 (72 atoms): 2,514 s on 16 vCPUs (AMD EPYC).", "a film's one-shot HSE06 single point in VASP, after one in r²SCAN+rVV10 (72 atoms): 893 s on 16 vCPUs (Intel Xeon).", "a film's HSE06 single point in VASP, after one in r²SCAN+rVV10 (72 atoms): 4,474 s on 32 vCPUs (AMD EPYC).", "a crystal's single points in VASP, in r²SCAN+rVV10, r²SCAN, PBEsol and the LDA, with Bader's charges by critic2 (24 atoms): 375 s on 8 vCPUs (AMD EPYC).", "a crystal's one-shot HSE06 single point in VASP, after one in r²SCAN+rVV10 (24 atoms): 147 s on 16 vCPUs (AMD EPYC).", "a crystal's HSE06 single point in VASP, after one in r²SCAN+rVV10, 3 runs (12 to 24 atoms): 952 to 1,164 s each on 32 vCPUs (AMD EPYC).", "a crystal's single points in VASP, in r²SCAN+rVV10, r²SCAN, PBEsol and the LDA, with Bader's charges by critic2, 2 runs (12 atoms): 155 to 179 s each on 16 vCPUs (AMD EPYC).", "a crystal's one-shot HSE06 single point in VASP, after one in r²SCAN+rVV10, 2 runs (12 atoms): 183 to 197 s each on 8 vCPUs (AMD EPYC).", "a crystal's r²SCAN+rVV10 relaxation in VASP, with steps from PET-MAD, 2 runs (12 atoms): 330 to 446 s each on 8 vCPUs (Intel Xeon)."]}